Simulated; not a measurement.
{"formula": "Y2AgZn4Ga3", "space_group": "P-4m2", "property": "plasma frequency and Fermi velocity", "method": {"name": "r²SCAN", "program": "The DFT code and BoltzTraP2 26.3.1", "known_error": "In our tests on 28 metals, its plasma frequencies missed the measured ones by 13% in the median and were mostly too high, most of all in the magnets Fe and FeSn, at 1.7 and 2.6 times the measured."}, "notes": ["BoltzTraP2 interpolated the bands from 276 irreducible k-points. The sums over the Fermi surface are at 300 K, without spin–orbit coupling. The plasma frequency is Drude's, unscreened. All electrons are taken to have one mean free path λ, which isn't calculated. Correlations that make electrons heavier are left out."], "structure": {"cell": {"a": 4.145, "c": 10.632}, "sites": [["Y", "2g", 0, 0.5, 0.2557], ["Ag", "1a", 0, 0, 0], ["Zn", "1c", 0.5, 0.5, 0.5], ["Zn", "1d", 0, 0, 0.5], ["Zn", "2g", 0, 0.5, 0.8599], ["Ga", "1b", 0.5, 0.5, 0], ["Ga", "2g", 0, 0.5, 0.6359]], "relaxed_in": "r²SCAN", "starting_structure": "a calculated one from the Alexandria database"}, "values": {"plasma_frequency_eV": 5.04, "rms_fermi_velocity_1e5_m_per_s": 7.62, "resistivity_times_mean_free_path_1e-16_ohm_m2": 15.8, "lowest_plasma_frequency_eV": 4.77, "highest_plasma_frequency_eV": 5.17, "resistivity_times_mean_free_path_along_best_axis_1e-16_ohm_m2": 14.8, "resistivity_times_mean_free_path_along_worst_axis_1e-16_ohm_m2": 18.4}, "ground_state": {"method": "r²SCAN", "program": "dft", "energy_above_hull_meV_per_atom": 33, "magnetic_order": "none"}, "notes_on_the_results": {"notes": ["The plasma frequency is 5.17 eV in the ab plane and 4.77 along c, with a root mean square of 5.04. On their own k-mesh, these sums have 0.31 states per eV and atom at the Fermi level.", "The resistivity times λ is 14.8 × 10⁻¹⁶ Ω m² in the ab plane and 18.4 along c, with a harmonic mean of 15.8."]}, "run_times": {"this_property": ["r²SCAN single point with band energies (10 atoms, 256 k-points, bands at 50 k-points): 24 s on 4 vCPUs (AMD EPYC).", "r²SCAN single point with band energies, 4 runs (10 atoms, 256 k-points): from 10 s (bands at 126 k-points) to 24 s (bands at 320 k-points) on 16 vCPUs (AMD EPYC), summing to 74 s.", "BoltzTraP2, band interpolation and Boltzmann transport, 3 runs (10 atoms, 6 bands): from 6 s (50 irreducible k-points) to 10 s (276 irreducible k-points) on 4 vCPUs (AMD EPYC), summing to 24 s.", "Together these used 23 vCPU-minutes."]}}